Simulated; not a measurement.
{"formula": "TiB2", "space_group": "P6/mmm", "property": "a first look at the mean thermal expansion and, from orthorhombic up, each axis's", "method": {"name": "quasi-harmonic phonons in a learned potential, starting from the crystal as relaxed in r²SCAN", "program": "the learned potential PET-MAD", "settings": {"potential": "PET-MAD"}, "run_in": "PET-MAD", "by_quantity": ["bulk modulus: PET-MAD, Reuss's bound at 300 K, on a structure that the potential relaxed and DFT didn't", "Grüneisen parameter: PET-MAD, quasi-harmonic to first order, on a structure that the potential relaxed and DFT didn't, at 300 K", "heat capacity: PET-MAD, quasi-harmonic to first order, at constant pressure, on a structure that the potential relaxed and DFT didn't, at 300 K", "linear thermal expansion: PET-MAD, quasi-harmonic to first order, on a structure that the potential relaxed and DFT didn't, at 300 K; a mean over directions", "mean linear thermal expansion: PET-MAD, quasi-harmonic to first order, on a structure that the potential relaxed and DFT didn't; a mean over directions"], "in_general": "The potential, not DFT, relaxes the crystal, whose phonons are calculated with it pulled and pushed. Grüneisen's relation gives the expansion, at the volume of 0 K. A potential's phonons can change erratically with strain. Which axis expands most is often wrong. The potential gives the forces and stresses. Our own scripts relax the crystal and take its compliance and force constants by finite differences, phonopy interpolates those, and the scripts sum over the modes.", "caveats": ["This first-order formula was chosen here over the full quasi-harmonic one because it matched measured expansions better, and this crystal may have been among those compared."]}, "caution": "Some of these results are doubtful; see the notes after them.", "values": {"mean_linear_thermal_expansion_at_300_K_by_a_learned_potential_in_10⁻⁶/K": 6.6, "mean_linear_thermal_expansion_from_300_to_1000_K_by_a_learned_potential_in_10⁻⁶/K": 9.4, "mean_Grüneisen_parameter_at_300_K_by_a_learned_potential": 1.22, "thermal_pressure_coefficient_at_300_K_by_a_learned_potential_in_MPa/K": 3.7, "Reuss_bulk_modulus_at_300_K_by_a_learned_potential_in_GPa": "185.5 (and 191.3 at 0 K without vibrations)", "heat_capacity_at_constant_pressure_at_300_K_by_a_learned_potential_in_J/(K·mol_of_atoms)": 15.9, "thermal_expansion_along_a_at_300_K_by_a_learned_potential_in_10⁻⁶/K": 5.7, "thermal_expansion_along_b_at_300_K_by_a_learned_potential_in_10⁻⁶/K": 5.7, "thermal_expansion_along_c_at_300_K_by_a_learned_potential_in_10⁻⁶/K": 8.4}, "structure": {"cell": {"a": 3.025, "c": 3.222}, "sites": [["Ti", "1a", 0, 0, 0], ["B", "2d", "1/3", "2/3", 0.5]], "relaxed_in": "r²SCAN", "starting_structure": "a measured one from the Crystallography Open Database"}, "notes_on_the_results": {"notes": ["Thermal expansion, quasi-harmonic to first order, in the learned potential PET-MAD, which learned r²SCAN. The potential itself relaxed the crystal, to 8.54 Å³ per atom, and every value here is for that structure, which DFT didn't relax. The phonons are on a dense mesh, with the crystal pulled and pushed a little. The axes are those of its cell in P6/mmm, with a = 3.03 and c = 3.22 Å. The values along them are very unsure: the length of our pulls alone can part two equivalent directions by 10 × 10⁻⁶/K, as it did when hcp Zr was treated as orthorhombic. It leaves out electrons, spins, defects, melting and other changes of phase, and any anharmonicity beyond the modes' shift with strain.", "At 300 K the mean linear coefficient is 6.6 × 10⁻⁶/K: 5.7 across c and 8.4 along c. The mean coefficient is 1.1 at 100 K, 4.2 at 200 K, 8.1 at 400 K, 9.0 at 500 K, 9.9 at 700 K, 10.4 at 1000 K and 10.6 at 1300 K, and averages 9.4 from 300 to 1000 K. The modes and the stiffness are kept as at 0 K, so a real crystal's coefficient usually rises further when hot.", "At 300 K the coefficient is the mean Grüneisen parameter, 1.22, times the heat capacity, 3.03 J/(K cm³), over three times the bulk modulus, 186.4 GPa by Reuss's bound, all at the volume that zero-point motion gives at 0 K. The first two multiply to the thermal pressure coefficient, by which the pressure rises at fixed volume: 3.70 MPa/K.", "The lowest third of the modes, at 279 cm⁻¹ on average and with 93% of their kinetic energy on Ti, have a Grüneisen parameter of 1.08, and add 2.7 × 10⁻⁶/K to the mean coefficient. For the middle third (504 cm⁻¹, 94% on B) those are 1.23 and 2.2, and for the highest (719 cm⁻¹, 99% on B) 1.50 and 1.7.", "If the cell were held, the thermal pressure would grow by 3.47 across c and 4.08 along c, in MPa/K. The compliances that turn that into strain, at the volume of 0 K, are S₁₁ + S₁₂ = 1.78, S₁₃ = −0.10 and S₃₃ = 2.23 per TPa.", "Zero-point motion changes the static crystal's volume by +1.25%, and warming to 300 K by a further +0.25%. That takes the bulk modulus from the static crystal's 191.3 GPa to 185.5. The heat capacity at 300 K is 15.8 J/(K·mol of atoms) at constant volume, and 15.9 at constant pressure."], "on_the_method": {"caveats": ["The phonons are on a dense mesh, with the crystal pulled and pushed a little. The axes are those of its cell in P6/mmm, with a = 3.03 and c = 3.22 Å. The values along them are very unsure: the length of our pulls alone can part two equivalent directions by 10 × 10⁻⁶/K, as it did when hcp Zr was treated as orthorhombic. It leaves out electrons, spins, defects, melting and other changes of phase, and any anharmonicity beyond the modes' shift with strain."]}}, "run_times": {"this_calculation": ["The learned potential PET-MAD, relaxation (3 atoms): 15 s on 4 vCPUs (Intel Xeon).", "The learned potential PET-MAD, relaxation, and quasi-harmonic phonons in supercells (3-atom unit cell): 65 s on 4 vCPUs (Intel Xeon).", "Together these used 5.3 vCPU-minutes."]}}